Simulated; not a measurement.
{"formula": "Cu2In2Te3S", "space_group": "C2", "property": "effective masses", "method": {"name": "r²SCAN+rVV10 without spin–orbit coupling or phonons, as the bare bands' conductivity masses, averaged over each edge's carriers at 300 K", "program": "The DFT code and BoltzTraP2 26.3.1"}, "notes": ["A carrier's mass is the harmonic mean over directions.", "The distance to the next band is the least at one k-point, among the states within 0.1 eV of the edge.", "A density-of-states mass gives the effective density of states at 300 K, and can lie under the conductivity mass where a band isn't parabolic.", "Spin–orbit coupling on its heavy atoms can change the masses markedly.", "The remaining notes are on the crystal's structure and ground state.", "The ground state's two gaps alone don't show whether spin–orbit coupling has inverted the bands.", "r²SCAN+rVV10 puts Cu's and Ag's filled d levels too high, so such a compound's gap is typically 0.6 to 1.1 eV too narrow, and can close.", "With spin–orbit coupling a gap in r²SCAN+rVV10 is usually too narrow, unless the bands are inverted, so it needn't be nearer the real one than the gap without."], "caution": "Some of these results are doubtful; see the notes after them.", "values": {"electron_mass_mₑ": 0.08, "electron_masses_by_direction_mₑ": {"at 25° from a": 0.069, "along b": 0.079, "at 25° from the normal to the ab plane": 0.097}, "electron_density_of_states_mass_mₑ": 0.072, "effective_density_of_conduction_states_at_300_K_per_cm3": 4.8e+17, "conduction_bottom_at": "Γ", "distance_to_the_next_conduction_band_eV": 1.02, "hole_mass_mₑ": 0.65, "hole_masses_by_direction_mₑ": {"at 20° from a": 0.47, "along b": 0.66, "at 20° from the normal to the ab plane": 1.0}, "hole_density_of_states_mass_mₑ": 1.3, "effective_density_of_valence_states_at_300_K_per_cm3": 3.6e+19, "valence_top_at": "Γ", "distance_to_the_next_valence_band_eV": 0.01}, "structure": {"cell": {"a": 13.473, "b": 6.014, "c": 6.04, "beta": 116.6}, "sites": [["Cu", "4c", 0.1131, 0, 0.8351], ["In", "4c", 0.1203, 0.4564, 0.3844], ["Te", "2a", 0, 0.759, 0], ["Te", "4c", 0.2492, 0.7257, 0.7884], ["S", "2b", 0, 0.2036, 0.5]], "relaxed_in": "r²SCAN+rVV10", "starting_structure": "a calculated one from the Open Quantum Materials Database"}, "ground_state": {"method": "r²SCAN+rVV10", "program": "dft", "energy_above_hull_meV_per_atom": 20, "magnetic_order": "none"}, "notes_on_the_results": {"notes": ["The gap of these bands, 0.43 eV, is well under HSE06's with spin–orbit coupling, 0.82, so a light band's mass is probably too light."], "on_the_method": {"known_error": "These bands' gap is far from HSE06's, which our tests don't cover, and a light band's mass can then be off by a factor of two or more."}}, "run_times": {"this_property": ["r²SCAN+rVV10 single point with band energies, 5 runs (8 atoms, 96 k-points): from 10 s (bands at 72 k-points) to 22 s (bands at 267 k-points) on 16 vCPUs (AMD EPYC), summing to 86 s.", "BoltzTraP2, band interpolation and Boltzmann transport (8 atoms, 4 bands, 603 irreducible k-points): 5 s on 4 vCPUs (AMD EPYC).", "Together these used 23 vCPU-minutes."]}}